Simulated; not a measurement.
{"formula": "Ti2VPd8", "space_group": "C2/m", "property": "electric field gradients and quadrupole couplings", "method": {"name": "r²SCAN", "program": "our DFT code", "known_error": "In our tests on 74 crystals, none a known magnet or with a U, 83 quadrupole couplings lay typically 10% from the measured ones, but small ones can be far off, and in four salts with nearly degenerate d orbitals Fe's Mössbauer splittings were mostly 1.6 to 3 times too large."}, "notes": ["The gradients are for atoms at rest. Vzz is the tensor's principal value of largest size. A coupling is the size of eQVzz/h, for the isotope's tabulated quadrupole moment Q (Stone, IAEA, INDC(NDS)-0833, 2021). A site's number counts its element's sites in the structure's order.", "The gradients are those of the magnetic state, whose order, uneven filling of the orbitals or slight distortion can give a site a gradient or an asymmetry that the structure's symmetry forbids. Where it makes a site's atoms differ, the largest is given. An NQR line leaves out the hyperfine field of that order, which would split it.", "The remaining notes are on the crystal's structure and ground state.", "r²SCAN can give a metal moments that are too large, or that the real one lacks, and can choose the wrong order."], "caution": "Some of these results are doubtful; see the notes after them.", "structure": {"cell": {"a": 13.887, "b": 3.939, "c": 6.339, "beta": 108.66}, "sites": [["Ti", "4i", 0.2811, 0, 0.3377], ["V", "2a", 0, 0, 0], ["Pd", "4i", 0.1014, 0, 0.4523], ["Pd", "4i", 0.178, 0, 0.914], ["Pd", "4i", 0.3547, 0, 0.7998], ["Pd", "4i", 0.4584, 0, 0.2699]], "relaxed_in": "r²SCAN", "starting_structure": "a calculated one from the Alexandria database"}, "values": {"sites": {"Ti": {"Vzz_1e21_V_per_m2": 0.62, "asymmetry": 0.91, "isotope": "49Ti", "quadrupole_coupling_size_MHz": 3.7, "highest_NQR_line_MHz": 0.723}, "V": {"Vzz_1e21_V_per_m2": -0.65, "asymmetry": 0.78, "Vzz_axis": "towards a neighbouring Pd", "isotope": "51V", "quadrupole_coupling_size_MHz": 0.82, "highest_NQR_line_MHz": 0.164}, "Pd1": {"Vzz_1e21_V_per_m2": 5.57, "asymmetry": 0.52, "isotope": "105Pd", "quadrupole_coupling_size_MHz": 88.9, "highest_NQR_line_MHz": 25.4}, "Pd2": {"Vzz_1e21_V_per_m2": 4.08, "asymmetry": 0.09, "isotope": "105Pd", "quadrupole_coupling_size_MHz": 65.1, "highest_NQR_line_MHz": 19.5}, "Pd3": {"Vzz_1e21_V_per_m2": -9.08, "asymmetry": 0.63, "isotope": "105Pd", "quadrupole_coupling_size_MHz": 145, "highest_NQR_line_MHz": 40.7}, "Pd4": {"Vzz_1e21_V_per_m2": 3.67, "asymmetry": 0.89, "isotope": "105Pd", "quadrupole_coupling_size_MHz": 58.6, "highest_NQR_line_MHz": 15.8}}}, "ground_state": {"method": "r²SCAN", "program": "our DFT code", "energy_above_hull_meV_per_atom": 82, "magnetic_order": "antiferromagnetic"}, "notes_on_the_results": {"notes": ["By Löwdin's projections, V's d orbitals hold 3.72 electrons, and dxy + dx²−y² − (dxz + dyz)/2 − dz² is 0.00, with z along the axis of Vzz. These counts move charge from anions to cations, so they compare only between sites with like neighbours, and to about 0.03 electron. A positive imbalance makes Vzz more positive, but uneven p orbitals, which aren't counted, often outweigh it.", "The gradient at Pd1, Pd2, Pd3 and Pd4 is what is left of large parts that cancel. In our repeats of gradients over 0.3 × 10²¹ V/m² that passed our other checks, our DFT code's and VASP's sizes differed by over a quarter at 3 of 36 sites of Pd and 12 of 55 of Pt.", "At Ti, Pd1, Pd2, Pd3 and Pd4, a coarser mesh of k-points may change the gradient by up to a quarter, or by 0.04 × 10²¹ V/m² where it is small.", "Where the asymmetry is near 1, Vzz's sign and axis say little."]}, "run_times": {"this_property": ["Our DFT code, r²SCAN single point with electric field gradients, 2 runs (22 atoms, spin-polarised): 5.3 min (288 k-points) and 17 min (560 k-points) on 16 vCPUs (Intel Xeon).", "Our DFT code, r²SCAN single point (22 atoms, 320 k-points, spin-polarised): 5.9 min on 16 vCPUs (Intel Xeon).", "Together these used 7.4 vCPU-hours."]}}